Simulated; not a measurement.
{"subject": "A step of wet etching: the Ge–Si bond of Ge(OH)₃–SiH₃, attacked in water by water, helped by NH₃, with 3 further water molecules", "context": "The cluster is a free molecule that stands for one site of SiGe, with no lattice to hold it. The etchant is met in ammonia and the SC-1 clean. Clusters and etchants are crossed systematically, so this needn't be a workable etch, and one step's rate isn't a film's etch rate.", "cluster_smiles": "[OH][Ge:1]([OH])([OH])[SiH3:2]", "etchant_smiles": "[OH2:3].N", "numbered_atoms": "1 is the centre, 2 leaves it, and 3 or an atom like it attacks. Protons on N, O, S and halogens are free to move, so the names are of the starting forms.", "total_charge": 0, "method": {"search": "A learned potential (OrbMol-v2), with a correction for the solvent that we fitted to DFT, searched at random for the complexes, intermediates and saddles, with protons passing directly or by way of the other molecules. It kept only paths on which the named etchant breaks the named bond, though a water may bind the centre too, and which leave the cluster's other bonds whole. So an attack by another of the molecules, on another bond or on a capping group may be faster. Most of that search ran on a quicker network that we taught to copy the potential, which then refined the lowest. All structures are closed shells, so no path by way of radicals, or of the solid's own electrons and holes, was searched.", "structures_and_vibrations": "B3LYP-D4 in PySCF, in a C-PCM continuum of water with SMD's radii (but at least 2 Å for metals), then converged the lowest candidates, followed each saddle downhill to both its ends by relaxations in short steps, and gave the vibrations, by differences of its forces. Its basis is def2-SVP on H to F, and def2-TZVP on heavier atoms without the main groups' f functions, with diffuse functions on N, chalcogens and halogens. Every structure, vibration and energy here is from DFT or beyond. ", "energies": "Final energies are single points by PySCF, in the def2-TZVPD basis with density fitting, in SMD's continuum of water at 25 °C, with SMD18's radii for Br and I and at least 2 Å for each metal. Elements past Kr have def2's scalar-relativistic core potentials, and there is no other relativity, no spin–orbit coupling and no counterpoise correction. The second continuum is C-PCM, with 1.2 times the van der Waals radii (1.32 Å for H, and at least 2.4 Å for metals) and no surface tensions. The values in a vacuum are on the same structures. There most ions with two or more negative charges don't bind their last electrons, which only the basis holds in. CCSD(T) is a composite estimate of its basis limit in a vacuum, with ωB97M-V's solvation energy added: Hartree–Fock in quadruple zeta, MP2's correlation extrapolated from triple and quadruple zeta (both by PySCF), and Psi4's DLPNO-CCSD(T) less its local MP2 in triple zeta, with its normal cut-offs, but for a tight one on pairs and looser ones on triples. The bases are jun-cc-pV(n+d)Z for H, B to F and Al to Cl, cc-pwCVnZ for the d block, and aug-cc-pwCVnZ less its highest diffuse shell for the heavier p block, with core potentials from Cu on. The d block's outer cores and the heavier p block's d shells are correlated, and other cores are frozen. On 14 small reactions of ours, the local approximation was 0.014 eV (0.6% of their mean size) from canonical CCSD(T) on average, and at most 0.04 eV (3%), and bound every complex a little too weakly.", "charges_and_bond_orders": "Charges, Wiberg's bond orders (both in intrinsic atomic orbitals) and frontier levels are ωB97M-V's in SMD. Atoms are numbered by their lines in that point's own structure, and angles are in degrees.", "free_energies": "A free energy adds to each method's energy the zero-point and thermal terms of a rigid rotor and harmonic oscillator, with Grimme's free-rotor entropy for soft modes, at 1 mol/L. Each state is the lowest arrangement that was found for it, with no symmetry number or entropy of conformers, so values are for one bond. Changes of conformer and of hydrogen bonds, the moves of protons away from an intermediate's centre or within the reactants' and products' complexes, and a metal's uptake of water are all taken to be fast.", "barriers_and_rates": "The barrier is the largest rise in free energy along the path, from the separate reactants, their complex, or any intermediate that is reached before that rise's top. B3LYP-D4, with estimated thermal terms, judges which minima off the path are so reached. But where such a minimum seemed deep enough to raise the barrier, and its way in lay within about 30 kJ/mol of that top, ωB97M-V at 25 °C settles it for all methods. Every method's barrier is along the path that is lowest by ωB97M-V, which needn't be its own lowest. Rates are Eyring's, with no tunnelling or recrossing. The continuum is that of pure water at 25 °C at every temperature, which is a rough stand-in for a hot or concentrated bath, and its own entropy is counted in the energy. Bringing molecules together costs a gas's entropy here, so a barrier from the separate reactants probably grows too fast with temperature, by roughly 15 kJ/mol in 100 K, and these rates give no reliable activation energy."}, "known_errors": "These calculations missed their check against measurements, in every method. On 31 measured rates of molecules in water, ωB97M-V's barriers are 13 kJ/mol (17%) off on average, which is over a hundredfold in rate. It orders 49 of 53 clearly different pairs of molecules' rates rightly, but its differences are about as far off as the measured ones are large. Against 19 etch rates of Si, Ge and their compounds, each taken as one site's barrier, it's 27 kJ/mol (30%) off, and orders only 16 of 21 clear pairs rightly, so it doesn't predict selectivities. Its 22 activation energies are 30 kJ/mol (51%) too low on average. No molecule tested an oxidation, fluoride's attack on Si, or any bond of Si or Ge but Si–O, and nothing tested HfO₂, ZrO₂, a low-k film or any III–V compound but AlN. For bonds of Ge, ωB97M-V rightly makes SiGe slower than Si in TMAH, but with a barrier 40 kJ/mol (46%) too high. That of Ge in H₂O₂ is 57 (83%) too high, which wrongly makes it slower than Si there, though it really etches far faster. Water's own path also runs in such a bath, so a barrier above water's doesn't mean that this etchant slows the step. In our own tests, three new searches in place of the one, with an earlier and less thorough way of following them up, moved 102 barriers by 4 kJ/mol (6%) on average, 13 of them by over 10, and by at most 26. Converging and vibrating the structures again in a triple-zeta basis on every atom moved 21 smaller cases' barriers by 1.2 kJ/mol (1.4%) on average, and by at most 4. The forces leave out the grid's response. Adding it, on a finer grid, moved 34 structures' free energies by 0.3 kJ/mol on average (0.4% of a typical barrier), and by at most 3.", "separate_reactants": {"about": "The zero of every level is the cluster alone at 1 mol/L, and the etchant together with its waters at 1 mol/L, each in the continuum.", "cluster": {"centre": "Ge2", "centre's_charge": 1.35, "centre's_neighbours": [{"atoms": "Ge2–Si5", "group": "SiH₃, which leaves", "length_ang": 2.4, "bond_order": 0.9, "charge": 0.41}, {"atoms": "Ge2–O1", "group": "OH", "length_ang": 1.802, "bond_order": 0.75, "charge": -0.89, "hydrogen_bonds_accepted": 0, "angle_from_the_leaving_atom": 115}, {"atoms": "Ge2–O3", "group": "OH", "length_ang": 1.795, "bond_order": 0.76, "charge": -0.88, "hydrogen_bonds_accepted": 0, "angle_from_the_leaving_atom": 117}, {"atoms": "Ge2–O4", "group": "OH", "length_ang": 1.808, "bond_order": 0.73, "charge": -0.89, "hydrogen_bonds_accepted": 0, "angle_from_the_leaving_atom": 114}], "highest_filled_eV": -10.209, "lowest_empty_eV": 0.716}, "etchant_with_its_waters": {"molecules": "NH₃ + 4 H₂O", "highest_filled_eV": -10.638, "imaginary_modes_counted_as_real_per_cm": ["34i"]}}, "mechanism": "associative: the centre takes a new group, and the bond breaks afterwards", "lowest_path_found": [{"point": "the reactants' complex", "molecules": "GeSiH₆O₃ + NH₃ + 4 H₂O", "free_energy_at_25_C_kJ_per_mol": {"ωB97M-V": 20.6, "PBE0-D3(BJ)": 15.3, "r²SCAN-D4": 12.1, "LC-ωPBE-D3(BJ)": 23.2, "ωB97M-V in C-PCM": 14.6}, "energy_without_thermal_terms_by_ωB97M-V_kJ_per_mol": -48.6, "centre": "Ge2", "centre's_charge": 1.32, "centre's_neighbours": [{"atoms": "Ge2–Si5", "group": "SiH₃, which leaves", "length_ang": 2.394, "bond_order": 0.92, "charge": 0.43}, {"atoms": "Ge2–O1", "group": "OH", "length_ang": 1.823, "bond_order": 0.7, "charge": -0.85, "hydrogen_bonds_accepted": 1, "angle_from_the_leaving_atom": 114}, {"atoms": "Ge2–O3", "group": "OH", "length_ang": 1.791, "bond_order": 0.8, "charge": -0.9, "hydrogen_bonds_accepted": 0, "angle_from_the_leaving_atom": 110}, {"atoms": "Ge2–O4", "group": "OH", "length_ang": 1.789, "bond_order": 0.77, "charge": -0.88, "hydrogen_bonds_accepted": 1, "angle_from_the_leaving_atom": 116}]}, {"point": "saddle 1", "what": "Between the two ends of its descents, Ge2–O8 forms and H22 moves from O8 to N7.", "unstable_mode_per_cm": "759i", "that_mode_mostly_changes": ["N7–H22", "O8–H22"], "free_energy_at_25_C_kJ_per_mol": {"ωB97M-V": 42.6, "PBE0-D3(BJ)": 38.9, "r²SCAN-D4": 30.5, "LC-ωPBE-D3(BJ)": 42.2, "ωB97M-V in C-PCM": 40.0}, "energy_without_thermal_terms_by_ωB97M-V_kJ_per_mol": -21.4, "centre": "Ge2", "centre's_charge": 1.3, "centre's_neighbours": [{"atoms": "Ge2–Si5", "group": "SiH₃, which leaves", "length_ang": 2.395, "bond_order": 0.9, "charge": 0.39}, {"atoms": "Ge2–O1", "group": "OH", "length_ang": 1.832, "bond_order": 0.68, "charge": -0.85, "hydrogen_bonds_accepted": 1, "angle_from_the_leaving_atom": 125}, {"atoms": "Ge2–O3", "group": "OH", "length_ang": 1.818, "bond_order": 0.73, "charge": -0.89, "hydrogen_bonds_accepted": 0, "angle_from_the_leaving_atom": 123}, {"atoms": "Ge2–O4", "group": "OH", "length_ang": 1.887, "bond_order": 0.6, "charge": -0.88, "hydrogen_bonds_accepted": 1, "angle_from_the_leaving_atom": 94}, {"atoms": "Ge2–O8", "group": "OH₂", "length_ang": 2.167, "bond_order": 0.33, "charge": -0.8, "hydrogen_bonds_accepted": 0, "angle_from_the_leaving_atom": 88}], "other_changing_bonds": [{"atoms": "N7–H22", "length_ang": 1.338, "bond_order": 0.4}, {"atoms": "O8–H22", "length_ang": 1.176, "bond_order": 0.47}]}, {"point": "intermediate 1", "what": "an adduct", "molecules": "GeSiH₇O₄⁻ + NH₄⁺ + 3 H₂O", "free_energy_at_25_C_kJ_per_mol": {"ωB97M-V": 40.9, "PBE0-D3(BJ)": 39.1, "r²SCAN-D4": 30.6, "LC-ωPBE-D3(BJ)": 41.2, "ωB97M-V in C-PCM": 39.8}, "energy_without_thermal_terms_by_ωB97M-V_kJ_per_mol": -37.9, "centre": "Ge2", "centre's_charge": 1.31, "centre's_neighbours": [{"atoms": "Ge2–Si5", "group": "SiH₃, which leaves", "length_ang": 2.401, "bond_order": 0.9, "charge": 0.36}, {"atoms": "Ge2–O1", "group": "OH", "length_ang": 1.849, "bond_order": 0.66, "charge": -0.86, "hydrogen_bonds_accepted": 1, "angle_from_the_leaving_atom": 125}, {"atoms": "Ge2–O3", "group": "OH", "length_ang": 1.834, "bond_order": 0.7, "charge": -0.9, "hydrogen_bonds_accepted": 0, "angle_from_the_leaving_atom": 123}, {"atoms": "Ge2–O4", "group": "OH", "length_ang": 1.935, "bond_order": 0.54, "charge": -0.89, "hydrogen_bonds_accepted": 1, "angle_from_the_leaving_atom": 90}, {"atoms": "Ge2–O8", "group": "OH", "length_ang": 1.981, "bond_order": 0.5, "charge": -0.9, "hydrogen_bonds_accepted": 1, "angle_from_the_leaving_atom": 91}]}, {"point": "saddle 2", "what": "Between the two ends of its descents, Ge2–Si5 breaks.", "unstable_mode_per_cm": "66i", "that_mode_mostly_changes": ["Ge2–Si5"], "free_energy_at_25_C_kJ_per_mol": {"ωB97M-V": 120.8, "PBE0-D3(BJ)": 114.8, "r²SCAN-D4": 112.9, "LC-ωPBE-D3(BJ)": 129.4, "ωB97M-V in C-PCM": 117.4}, "energy_without_thermal_terms_by_ωB97M-V_kJ_per_mol": 59.5, "centre": "Ge2", "centre's_charge": 1.74, "centre's_neighbours": [{"atoms": "Ge2–Si5", "group": "SiH₃, which leaves", "length_ang": 3.566, "bond_order": 0.1, "charge": -0.29}, {"atoms": "Ge2–O1", "group": "OH", "length_ang": 1.784, "bond_order": 0.77, "charge": -0.86, "hydrogen_bonds_accepted": 0, "angle_from_the_leaving_atom": 78}, {"atoms": "Ge2–O3", "group": "OH", "length_ang": 1.77, "bond_order": 0.79, "charge": -0.86, "hydrogen_bonds_accepted": 1, "angle_from_the_leaving_atom": 175}, {"atoms": "Ge2–O4", "group": "OH", "length_ang": 1.8, "bond_order": 0.7, "charge": -0.82, "hydrogen_bonds_accepted": 2, "angle_from_the_leaving_atom": 68}, {"atoms": "Ge2–O10", "group": "OH", "length_ang": 1.78, "bond_order": 0.77, "charge": -0.86, "hydrogen_bonds_accepted": 0, "angle_from_the_leaving_atom": 79}], "other_imaginary_modes_counted_as_real_per_cm": ["55i"]}, {"point": "intermediate 2", "what": "an intermediate with the bond broken and a new group on the centre", "molecules": "GeH₄O₄ + SiH₃⁻ + NH₄⁺ + 3 H₂O", "free_energy_at_25_C_kJ_per_mol": {"ωB97M-V": 112.7, "PBE0-D3(BJ)": 105.5, "r²SCAN-D4": 103.1, "LC-ωPBE-D3(BJ)": 122.7, "ωB97M-V in C-PCM": 112.2}, "energy_without_thermal_terms_by_ωB97M-V_kJ_per_mol": 48.0, "centre": "Ge2", "centre's_charge": 1.78, "centre's_neighbours": [{"atoms": "Ge2–Si5", "group": "SiH₃, which leaves", "length_ang": 4.255, "bond_order": 0, "charge": -0.25}, {"atoms": "Ge2–O1", "group": "OH", "length_ang": 1.797, "bond_order": 0.71, "charge": -0.84, "hydrogen_bonds_accepted": 1, "angle_from_the_leaving_atom": 73}, {"atoms": "Ge2–O3", "group": "OH", "length_ang": 1.779, "bond_order": 0.77, "charge": -0.87, "hydrogen_bonds_accepted": 0, "angle_from_the_leaving_atom": 103}, {"atoms": "Ge2–O4", "group": "OH", "length_ang": 1.769, "bond_order": 0.79, "charge": -0.86, "hydrogen_bonds_accepted": 1, "angle_from_the_leaving_atom": 44}, {"atoms": "Ge2–O10", "group": "OH", "length_ang": 1.762, "bond_order": 0.82, "charge": -0.89, "hydrogen_bonds_accepted": 0, "angle_from_the_leaving_atom": 145}]}, {"point": "saddle 3", "what": "Between the two ends of its descents, H13 moves from O4 to Si5.", "unstable_mode_per_cm": "968i", "that_mode_mostly_changes": ["O4–H13", "Si5–H13"], "free_energy_at_25_C_kJ_per_mol": {"ωB97M-V": 118.5, "PBE0-D3(BJ)": 107.8, "r²SCAN-D4": 99.2, "LC-ωPBE-D3(BJ)": 124.8, "ωB97M-V in C-PCM": 118.0}, "energy_without_thermal_terms_by_ωB97M-V_kJ_per_mol": 60.5, "centre": "Ge2", "centre's_charge": 1.75, "centre's_neighbours": [{"atoms": "Ge2–Si5", "group": "SiH₃, which leaves", "length_ang": 4.193, "bond_order": 0, "charge": -0.05}, {"atoms": "Ge2–O1", "group": "OH", "length_ang": 1.773, "bond_order": 0.8, "charge": -0.9, "hydrogen_bonds_accepted": 0, "angle_from_the_leaving_atom": 146}, {"atoms": "Ge2–O3", "group": "OH", "length_ang": 1.786, "bond_order": 0.76, "charge": -0.88, "hydrogen_bonds_accepted": 0, "angle_from_the_leaving_atom": 110}, {"atoms": "Ge2–O4", "group": "OH", "length_ang": 1.749, "bond_order": 0.86, "charge": -0.91, "hydrogen_bonds_accepted": 1, "angle_from_the_leaving_atom": 40}, {"atoms": "Ge2–O10", "group": "OH", "length_ang": 1.806, "bond_order": 0.69, "charge": -0.85, "hydrogen_bonds_accepted": 1, "angle_from_the_leaving_atom": 71}], "other_changing_bonds": [{"atoms": "O4–H13", "length_ang": 1.181, "bond_order": 0.44}, {"atoms": "Si5–H13", "length_ang": 1.894, "bond_order": 0.49}]}, {"point": "the products' complex", "molecules": "GeH₃O₄⁻ + SiH₄ + NH₄⁺ + 3 H₂O", "free_energy_at_25_C_kJ_per_mol": {"ωB97M-V": 12.3, "PBE0-D3(BJ)": 20.0, "r²SCAN-D4": 3.8, "LC-ωPBE-D3(BJ)": 15.4, "ωB97M-V in C-PCM": 16.0}, "energy_without_thermal_terms_by_ωB97M-V_kJ_per_mol": -50.6, "centre": "Ge2", "centre's_charge": 1.71, "centre's_neighbours": [{"atoms": "Ge2–Si5", "group": "SiH₄, which leaves", "length_ang": 4.542, "bond_order": 0, "charge": 0.57}, {"atoms": "Ge2–O1", "group": "O", "length_ang": 1.721, "bond_order": 1.0, "charge": -1.03, "hydrogen_bonds_accepted": 2}, {"atoms": "Ge2–O3", "group": "OH", "length_ang": 1.789, "bond_order": 0.74, "charge": -0.9, "hydrogen_bonds_accepted": 0}, {"atoms": "Ge2–O4", "group": "OH", "length_ang": 1.796, "bond_order": 0.74, "charge": -0.89, "hydrogen_bonds_accepted": 0}, {"atoms": "Ge2–O10", "group": "OH", "length_ang": 1.813, "bond_order": 0.68, "charge": -0.86, "hydrogen_bonds_accepted": 1}]}], "barrier": {"at_25_C_kJ_per_mol": {"ωB97M-V": 120.8, "PBE0-D3(BJ)": 114.8, "r²SCAN-D4": 112.9, "LC-ωPBE-D3(BJ)": 129.4, "ωB97M-V in C-PCM": 118.0}, "range_over_the_methods_kJ_per_mol": 16.5, "that_range_as_percent_of_ωB97M-V's_barrier": 14, "by_ωB97M-V_it_runs": "from the separate reactants to saddle 2", "its_parts_by_ωB97M-V_kJ_per_mol": {"energy_in_a_vacuum": 73.9, "the_continuum": -14.4, "zero_point_energy": 7.4, "thermal_enthalpy": -1.3, "minus_T_times_entropy": 55.2}, "the_same_rise_by_the_structures'_B3LYP-D4_kJ_per_mol": 135.5}, "rates": [{"celsius": 25, "barrier_by_ωB97M-V_kJ_per_mol": 120.8, "log10_of_the_rate_per_second_with_1_mol_per_L_of_etchant": {"ωB97M-V": -8.4, "PBE0-D3(BJ)": -7.3, "r²SCAN-D4": -7.0, "LC-ωPBE-D3(BJ)": -9.9, "ωB97M-V in C-PCM": -7.9}, "log10_of_the_dilute_rate_constant_from_the_separate_reactants_by_ωB97M-V_L_per_mol_s": -8.4}, {"celsius": 80, "barrier_by_ωB97M-V_kJ_per_mol": 131.5, "log10_of_the_rate_per_second_with_1_mol_per_L_of_etchant": {"ωB97M-V": -6.6, "PBE0-D3(BJ)": -5.7, "r²SCAN-D4": -5.4, "LC-ωPBE-D3(BJ)": -7.8, "ωB97M-V in C-PCM": -6.3}}], "other_minima": [{"point": "intermediate 3", "what": "an adduct", "molecules": "GeSiH₉NO₃ + 4 H₂O", "free_energy_at_25_C_kJ_per_mol": {"ωB97M-V": 31.4, "PBE0-D3(BJ)": 31.8, "r²SCAN-D4": 26.2, "LC-ωPBE-D3(BJ)": 33.8, "ωB97M-V in C-PCM": 31.1}, "energy_without_thermal_terms_by_ωB97M-V_kJ_per_mol": -44.0, "centre": "Ge2", "centre's_charge": 1.28, "centre's_neighbours": [{"atoms": "Ge2–Si5", "group": "SiH₃, which leaves", "length_ang": 2.4, "bond_order": 0.91, "charge": 0.39}, {"atoms": "Ge2–O1", "group": "OH", "length_ang": 1.825, "bond_order": 0.71, "charge": -0.89, "hydrogen_bonds_accepted": 0, "angle_from_the_leaving_atom": 122}, {"atoms": "Ge2–O3", "group": "OH", "length_ang": 1.911, "bond_order": 0.58, "charge": -0.88, "hydrogen_bonds_accepted": 1, "angle_from_the_leaving_atom": 94}, {"atoms": "Ge2–O4", "group": "OH", "length_ang": 1.823, "bond_order": 0.71, "charge": -0.86, "hydrogen_bonds_accepted": 1, "angle_from_the_leaving_atom": 122}, {"atoms": "Ge2–N7", "group": "NH₃", "length_ang": 2.202, "bond_order": 0.36, "charge": -0.76, "hydrogen_bonds_accepted": 0, "angle_from_the_leaving_atom": 91}]}], "net_reaction": {"about": "That bond's reaction with the neutral reagent, between separate molecules in the continuum with no explicit water, each at 1 mol/L but for water, which is pure. Against eight measured equilibria, ωB97M-V's net reactions are 28 kJ/mol (109%) too favourable for the four in which HF replaces a borate's OH, and 6 (47%) off on average for the rest.", "smiles": "O + [OH][Ge]([OH])([OH])[SiH3] >> [OH][Ge]([OH])([OH])[OH] + [SiH4]", "free_energy_at_25_C_kJ_per_mol": {"ωB97M-V": -31.9, "PBE0-D3(BJ)": -18.5, "r²SCAN-D4": -29.5, "LC-ωPBE-D3(BJ)": -26.4, "CCSD(T)": -27.9, "ωB97M-V in C-PCM": -35.8}, "energy_without_thermal_terms_by_ωB97M-V_kJ_per_mol": -16.1}, "other_saddles_or_held_points": {"about": "These are the structures' own B3LYP-D4 energies, with no thermal terms, above the reactants' complex. None is on the paths above.", "list": [{"between": ["the reactants' complex", "an adduct"], "is_a_saddle": true, "energy_kJ_per_mol": 72.4, "changing_bonds_ang": ["Ge–O 2.02", "Ge–N 2.15", "O–H 1.07", "O–H 1.20", "O–H 1.43", "O–H 1.23"]}, {"between": ["intermediate 3", "an adduct"], "is_a_saddle": true, "energy_kJ_per_mol": 72.8, "changing_bonds_ang": ["O–H 1.06", "O–H 1.22", "O–H 1.44", "O–H 1.21"]}, {"between": ["the products' complex", "intermediate 1"], "is_a_saddle": true, "energy_kJ_per_mol": 142.2, "changing_bonds_ang": ["Ge–Si 3.61", "Si–H 2.35"]}]}, "starts_in_the_search": 8281, "series": ["Ge–SiH₃, with OH or SiH₃ on the centre, in which what changes is the number of SiH₃ groups on the centre", "Ge–SiH₃, with H or OH on the centre, in which what changes is the number of OH groups on the centre", "Ge–SiH₃, with OH or F on the centre, in which what changes is the number of F groups on the centre", "M(OH)₃–M′H₃, in which what changes is the elements M and M′", "Ge(OH)₃–SiH₃ with each etchant"], "structures_ang": {"the separate cluster": ["O -1.385 -1.308 1.090", "Ge -0.523 0.125 0.419", "O -1.978 1.059 -0.066", "O 0.119 1.086 1.810", "Si 1.091 -0.348 -1.293", "H -0.780 -2.038 1.298", "H -1.753 1.912 -0.469", "H 1.022 0.824 2.055", "H 0.416 -1.147 -2.342", "H 2.199 -1.111 -0.672", "H 1.572 0.945 -1.831"], "the reactants' complex": ["O 0.887 -1.256 -1.226", "Ge -0.476 -0.155 -1.729", "O -2.031 -0.965 -1.367", "O -0.304 1.186 -0.557", "Si -0.415 0.472 -4.039", "O 0.930 0.095 2.992", "N 2.149 1.555 0.410", "O -1.432 0.986 1.878", "O 0.642 -2.190 1.389", "O -2.092 -1.664 1.290", "H 1.013 -1.995 -1.844", "H -2.094 -1.247 -0.415", "H 0.067 0.489 2.720", "H -1.573 1.356 -4.309", "H 0.859 1.189 -4.281", "H -0.490 -0.756 -4.864", "H 0.665 1.343 -0.244", "H 0.836 -0.096 3.938", "H 2.454 2.525 0.514", "H 2.112 1.147 1.348", "H 2.884 1.065 -0.103", "H -1.930 1.782 2.114", "H -1.092 1.131 0.953", "H 0.838 -1.418 1.967", "H 0.797 -1.867 0.473", "H -1.157 -1.973 1.369", "H -2.046 -0.741 1.621"], "saddle 1": ["O -0.421 1.034 -1.504", "Ge 0.282 1.532 0.112", "O 0.154 3.325 0.385", "O 2.022 1.684 -0.600", "Si 0.939 0.009 1.840", "O 3.225 -0.557 -1.499", "N -2.740 -0.893 0.767", "O -1.739 1.410 0.885", "O -0.645 -2.819 -0.215", "O 0.662 -1.424 -2.169", "H -1.382 0.918 -1.437", "H -0.675 3.550 0.833", "H 2.098 2.380 -1.270", "H 1.609 0.813 2.894", "H -0.225 -0.695 2.423", "H 1.903 -0.972 1.288", "H 3.607 -0.998 -0.726", "H 2.825 0.283 -1.144", "H -2.034 -1.571 0.440", "H -3.069 -1.203 1.685", "H -3.537 -0.935 0.127", "H -2.225 0.341 0.827", "H -2.365 2.017 0.458", "H -0.006 -3.082 0.464", "H -0.109 -2.347 -0.903", "H 1.609 -1.253 -1.952", "H 0.238 -0.548 -2.008"], "intermediate 1": ["O -0.420 1.064 -1.513", "Ge 0.202 1.566 0.154", "O 0.238 3.387 0.366", "O 1.993 1.657 -0.573", "Si 0.954 0.035 1.844", "O 3.175 -0.555 -1.485", "N -2.710 -0.999 0.726", "O -1.646 1.490 0.863", "O -0.701 -2.758 -0.187", "O 0.609 -1.403 -2.130", "H -1.383 0.959 -1.476", "H -0.583 3.685 0.787", "H 2.085 2.358 -1.236", "H 1.674 0.815 2.886", "H -0.177 -0.677 2.488", "H 1.892 -0.963 1.274", "H 3.568 -0.996 -0.717", "H 2.767 0.285 -1.120", "H -1.964 -1.658 0.397", "H -3.034 -1.291 1.654", "H -3.504 -1.032 0.078", "H -2.323 -0.004 0.776", "H -2.248 2.111 0.422", "H -0.071 -3.014 0.503", "H -0.158 -2.295 -0.881", "H 1.560 -1.250 -1.924", "H 0.204 -0.514 -1.974"], "saddle 2": ["O -0.902 -2.281 1.152", "Ge -0.902 -0.838 0.104", "O -1.579 0.473 1.083", "O 0.758 -0.342 -0.384", "Si 0.621 -3.268 -2.015", "O -0.010 1.053 3.172", "N -1.435 2.933 -0.289", "O 2.272 0.621 1.730", "O 0.901 2.141 -1.624", "O -2.056 -0.882 -1.250", "H -0.415 -3.002 0.712", "H -1.036 0.662 1.901", "H 1.067 -1.120 -0.928", "H -0.413 -3.497 -3.110", "H 0.593 -4.663 -1.406", "H 1.869 -3.432 -2.869", "H -0.082 0.410 3.894", "H 0.872 0.878 2.754", "H -2.214 3.102 -0.934", "H 1.720 2.573 -1.337", "H -1.336 3.738 0.339", "H 2.860 -0.071 2.071", "H 1.827 0.218 0.950", "H -0.547 2.783 -0.829", "H 0.928 1.244 -1.215", "H -1.748 -1.498 -1.938", "H -1.611 2.064 0.266"], "intermediate 2": ["O -1.911 0.755 0.897", "Ge -1.979 -0.978 0.423", "O -3.067 -1.882 1.501", "O -0.394 -1.756 0.520", "Si 1.520 -0.462 2.788", "O -0.492 2.230 -0.936", "N 2.055 1.071 -0.591", "O 1.161 -1.371 -1.691", "O -0.847 0.201 -2.834", "O -2.632 -1.023 -1.213", "H -1.542 0.882 1.788", "H -3.963 -1.508 1.528", "H 0.192 -1.369 1.282", "H 0.999 0.422 3.914", "H 2.519 -1.269 3.605", "H 2.525 0.549 2.225", "H -0.734 3.168 -0.961", "H -1.051 1.814 -0.237", "H 1.899 0.143 -1.045", "H 2.267 0.925 0.408", "H 2.836 1.560 -1.039", "H 0.622 -1.647 -0.908", "H 1.655 -2.154 -1.978", "H -0.081 -0.368 -2.601", "H -0.715 1.013 -2.297", "H -2.020 -0.575 -1.863", "H 1.177 1.630 -0.685"], "saddle 3": ["O -2.635 -1.098 -1.220", "Ge -1.969 -0.969 0.418", "O -3.225 -1.807 1.372", "O -0.354 -1.618 0.582", "Si 1.480 -0.416 2.736", "O -0.459 2.187 -0.929", "N 2.117 1.097 -0.669", "O 1.183 -1.386 -1.596", "O -0.805 0.141 -2.830", "O -1.886 0.760 0.936", "H -2.028 -0.660 -1.875", "H -2.971 -1.905 2.304", "H 0.319 -1.154 1.435", "H 0.866 0.336 3.897", "H 2.456 -1.310 3.473", "H 2.443 0.646 2.227", "H -0.701 3.124 -0.965", "H -1.007 1.783 -0.211", "H 1.954 0.140 -1.056", "H 2.388 1.022 0.321", "H 2.859 1.573 -1.192", "H 0.623 -1.585 -0.793", "H 1.643 -2.206 -1.826", "H -0.050 -0.428 -2.562", "H -0.693 0.952 -2.287", "H -2.770 1.146 1.051", "H 1.221 1.632 -0.743"], "the products' complex": ["O -1.053 0.243 2.064", "Ge -1.373 -0.840 0.765", "O -1.584 -0.074 -0.838", "O -2.913 -1.760 0.852", "Si 0.349 -1.956 -3.287", "O 0.694 1.511 -1.091", "N -0.660 2.706 1.129", "O 1.470 0.488 2.857", "O 2.185 -0.285 0.298", "O -0.008 -2.028 0.664", "H -0.627 -1.002 -3.866", "H -0.811 0.501 -1.046", "H -3.024 -2.201 1.710", "H -0.343 -2.878 -2.353", "H 1.407 -1.214 -2.562", "H 0.968 -2.747 -4.381", "H 1.327 0.882 -0.651", "H 1.097 1.753 -1.938", "H -0.113 2.535 0.264", "H -0.111 3.273 1.782", "H -0.883 1.739 1.557", "H 0.506 0.378 2.596", "H 1.565 1.426 3.083", "H 2.088 0.070 1.214", "H 1.536 -1.022 0.295", "H -0.168 -2.705 -0.014", "H -1.524 3.207 0.897"], "intermediate 3": ["O -1.804 2.492 -0.834", "Ge -0.584 1.150 -0.635", "O -1.897 -0.202 -0.316", "O 0.150 1.085 1.032", "Si 0.384 0.010 -2.512", "O 2.447 -0.433 1.016", "N 0.844 2.811 -0.862", "O -0.959 -0.728 2.833", "O 0.755 -2.564 1.730", "O -0.939 -2.712 -0.444", "H -2.695 2.110 -0.825", "H 0.761 3.280 -1.768", "H -1.354 -1.807 -0.389", "H 1.462 -0.882 -2.017", "H -0.647 -0.791 -3.215", "H 0.968 1.007 -3.443", "H 2.735 -0.523 0.095", "H 1.675 0.185 0.980", "H -2.364 -0.086 0.526", "H 1.817 2.508 -0.762", "H 0.673 3.515 -0.139", "H -0.690 -0.512 3.738", "H 1.425 -1.898 1.450", "H 0.186 -2.694 0.933", "H -0.332 0.469 1.635", "H -1.673 -3.338 -0.353", "H -0.345 -1.452 2.546"]}, "run_times": ["search by a learned potential (OrbMol-v2) plus a model of solvation (27 atoms): 797 s on 32 vCPUs (Intel Xeon).", "convergence of saddles, with the descents to their ends, by B3LYP-D4 in C-PCM water, in PySCF, 9 runs (27 atoms): 84 to 945 s each on 8 vCPUs (AMD EPYC, Intel Xeon).", "relaxation of the lowest candidates by B3LYP-D4 in C-PCM water, in PySCF, 5 runs (27 atoms): 352 to 698 s each on 8 vCPUs (AMD EPYC, Intel Xeon).", "vibrations by B3LYP-D4 in C-PCM water, in PySCF, 8 runs (27 atoms): 617 to 1,395 s each on 16 vCPUs (AMD EPYC, Intel Xeon).", "def2-TZVPD single points in PySCF, in four functionals in SMD water, and in ωB97M-V also in C-PCM and a vacuum, 14 runs (3 to 27 atoms): 18 to 1,428 s each on 4 vCPUs (AMD EPYC, Intel Xeon).", "search by a learned potential (OrbMol-v2) plus a model of solvation, 2 runs (11 to 16 atoms): 84 to 433 s each on 16 vCPUs (AMD EPYC).", "relaxation of the lowest candidates by B3LYP-D4 in C-PCM water, in PySCF, 5 runs (3 to 16 atoms): 15 to 155 s each on 4 vCPUs (AMD EPYC, Intel Xeon).", "vibrations by B3LYP-D4 in C-PCM water, in PySCF, 5 runs (3 to 16 atoms): 7 to 267 s each on 4 vCPUs (AMD EPYC).", "search by a learned potential (OrbMol-v2) plus a model of solvation, 3 runs (3 to 9 atoms): 10 to 198 s each on 4 vCPUs (AMD EPYC, Intel Xeon)."]}